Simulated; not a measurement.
{"formula": "CoTiO3", "space_group": "R-3", "property": "the band gap in LAK, TASK, mTASK or HLE17, semilocal stand-ins for a hybrid", "method": {"name": "a meta-GGA made for gaps, starting from the crystal as relaxed in r²SCAN+U (U = 2.3 eV on Co and 1.4 eV on Ti)", "program": "VASP 6.6.1", "settings": {"functional": "LAK"}, "run_in": "LAK", "in_general": "Each meta-GGA is self-consistent on the ground state's structure and magnetic order, without spin–orbit coupling. Against measured gaps, our mean signed errors for s–p semiconductors and for insulators over 4.5 eV were: TASK +0.1 and −0.5 eV, mTASK +0.4 and +0.5, LAK −0.2 and −2.4, HLE17 −0.3 and −1.7, and r²SCAN −0.6 and −2.5. All were low for oxides with empty d shells, and TASK averaged −0.7 in oxides and fluorides. VASP gives the levels, and our own scripts find the band edges. Any check in GPAW calls Libxc through a wrapper of our own for LAK and HLE17, and makes some of its PAW files afresh."}, "structure": {"cell": {"a": 5.08, "c": 13.897}, "sites": [["Co", "6c", 0, 0, 0.1432], ["Ti", "6c", 0, 0, 0.3546], ["O", "18f", 0.0183, 0.3719, 0.9208]], "relaxed_in": "r²SCAN+U (U = 2.3 eV on Co and 1.4 eV on Ti)", "starting_structure": "a measured one from the Crystallography Open Database"}, "values": {"band_gap_in_LAK_in_eV": 1.51, "excess_of_the_least_direct_gap_over_the_band_gap_in_LAK_in_eV": 0.06}, "notes_on_the_results": {"notes": ["Band gap in LAK, by VASP, on the structure and in the magnetic order that r²SCAN+U gave: 1.51 eV, indirect. The least direct gap is 1.57 eV. That is in the zone of the magnetic cell, which is twice as large as the crystal's primitive cell and folds its bands. It has no U, but was started by a run in r²SCAN with one, in the ground state's filling of the d orbitals, and kept that filling.", "Band gap in r²SCAN+U itself, by our DFT code in the ground state: 2.88 eV, indirect.", "Moments within atomic spheres in LAK: Co 2.58 μB (r²SCAN+U has 2.59)."]}, "run_times": {"this_calculation": ["VASP, LAK ground state and band-edge search, including its r²SCAN+U start (20 atoms, 49 k-points, spin-polarised): 23 min on 16 vCPUs (AMD EPYC)."]}}